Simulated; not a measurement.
{"formula": "Ba2BiSb2", "space_group": "Immm", "property": "surface energy and work function", "of": {"face": "(1 1 0)", "termination": "half a plane of Bi, with Sb at 0.82 Å beneath it as cut"}, "method": {"name": "r²SCAN+rVV10 on a slab", "program": "dft"}, "notes": ["The cut leaves half of one plane on each side, and a face that ends in a whole plane can have very different values.", "The cut breaks 8.8 Ba–Sb (3.60 Å), 4.4 Ba–Bi (3.69 Å), 4.4 Bi–Sb (3.30 Å) and 2.2 Sb–Sb (3.08 Å) bonds per nm², for the two new faces together.", "The slab is bare and stoichiometric. A learned potential (PET-OMat) chose its cut and starting positions, from which r²SCAN+rVV10 relaxed it.", "The values leave out spin–orbit coupling."], "caution": "Some of these results are doubtful; see the notes after them.", "values": {"surface_energy_J_per_m2": null, "work_function_eV": null}, "structure": {"cell": {"a": 4.771, "b": 7.622, "c": 10.057}, "sites": [["Ba", "4i", 0, 0, 0.2796], ["Bi", "2b", 0, 0.5, 0.5], ["Sb", "4g", 0, 0.2982, 0]], "relaxed_in": "r²SCAN+rVV10", "starting_structure": "a measured one from the Crystallography Open Database", "slab": {"atoms": 40, "thickness_A": 16.2, "surface_cell": {"a": 6.75, "b": 13.49, "gamma": 83.6}}}, "ground_state": {"method": "r²SCAN+rVV10", "program": "dft", "energy_above_hull_meV_per_atom": 0, "magnetic_order": "none"}, "notes_on_the_results": {"notes": ["More than 3.5 Å below the face, neighbouring atoms move 0.5 Å against each other as the slab relaxes, so it may no longer be a piece of this crystal. So its figures are unreliable, and none is given as a value."], "on_the_method": {"known_error": "None applies, since it gives no value."}}, "run_times": {"this_property": ["The learned potential PET-OMat, first guess at the structure, which DFT may not use (5 atoms): 12 s on 4 vCPUs (AMD EPYC).", "The learned potential PET-OMat, screening and relaxations of candidate slabs, 4 runs (at most 112 atoms): from 27 s (1 face) to 1.9 min (12 faces) on 16 vCPUs, summing to 3.6 min.", "r²SCAN+rVV10 relaxation in a fixed cell, 6 runs (cell with vacuum): from 27 s (15 atoms, 64 k-points, 5 steps) to 2.2 min (40 atoms, 18 k-points, 10 steps) on 16 vCPUs (AMD EPYC), summing to 7.9 min.", "r²SCAN+rVV10 single point, 12 runs: from 17 s (5 atoms, 1,296 k-points) to 1.9 min (40 atoms, 45 k-points, cell with vacuum) on 16 vCPUs (AMD EPYC), summing to 11 min.", "Together these used 6.1 vCPU-hours.", "These runs were for 6 cuts of its faces together."]}}